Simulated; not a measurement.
{"formula": "Pd3Sn", "space_group": "Pm-3m", "property": "relaxed structure and ground state", "method": {"name": "PBEsol", "program": "VASP 6.6.1", "in_general": "The crystal is relaxed with density functional theory in VASP, a plane-wave PAW code, using PBEsol, a GGA functional, with spin. DFT starts from a learned potential's guess (PET-MAD or PET-OMat) where that lies near the starting structure, and from the starting structure too where the guess goes far. A few collinear magnetic orders are tried wherever a moment survives, and the relaxation keeps the starting symmetry unless such an order lowers it. All this is at 0 K, for perfectly ordered crystals, without zero-point energy, spin–orbit coupling, a Hubbard U or long-range dispersion forces. VASP gives the energies, forces and stresses, and our own optimiser moves the atoms and the cell, with the stress corrected for the finite cutoff."}, "values": {"volume_Å3_per_atom": 15.69, "density_g_per_cm3": 11.59, "formation_energy_eV_per_atom": -0.544, "band_gap_eV": 0.0, "magnetic_order": "none"}, "structure": {"cell": {"a": 3.974}, "sites": [["Pd", "3c", 0, 0.5, 0.5], ["Sn", "1a", 0, 0, 0]], "relaxed_in": "PBEsol", "starting_structure": "a measured one from the Crystallography Open Database", "before_relaxation": {"space_group": "Pm-3m", "cell": {"a": 3.967}, "sites": [["Pd", "3c", 0, 0.5, 0.5], ["Sn", "1a", 0, 0, 0]]}}, "measured": ["Measured at an unlisted temperature: a = 3.967 Å (Shelton et al., The Canadian Mineralogist 19, 599, 1981; COD 9004160). The relaxed volume is 0.5% larger."], "notes_on_the_results": {"notes": ["Relaxed Pd₃Sn: space group Pm-3m, 4 atoms in the primitive cell, 15.69 Å³ per atom, 11.59 g/cm³", "Neighbours: Pd has 8 Pd at 2.81 Å and 4 Sn at 2.81 Å [cuboctahedron]. Sn has 12 Pd at 2.81 Å [cuboctahedron]. The shortest Sn–Sn distance is 3.97 Å.", "Formation energy: −0.544 eV per atom, from fcc Pd (space group Fm-3m, ferromagnetic in PBEsol, unlike the real metal) and white Sn (space group I4_1/amd; PBEsol puts this form 30 meV per atom lower than grey Sn).", "Magnetism: no moments. No lower state came from starting with parallel spins.", "Band gap (PBEsol): none, as the valence and conduction bands overlap, by at least 0.48 eV. The density of states at the Fermi level, averaged over about 0.1 eV, is 0.22 per eV per atom."]}, "run_times": {"this_calculation": ["VASP, PBEsol single point, 3 runs (4 atoms, light settings): from 10 s (500 k-points) to 19 s (500 k-points, spin-polarised) on 16 vCPUs, summing to 42 s.", "The learned potential PET-OMat, finite-difference Hessian to precondition DFT's relaxation, 2 runs (4 atoms): 7 to 9 s each on 4 vCPUs (AMD EPYC).", "VASP, PBEsol relaxation, 2 runs (4 atoms, 3 steps): 33 s (500 k-points) and 68 s (2,048 k-points) on 16 vCPUs (AMD EPYC).", "VASP, PBEsol single point with band energies (4 atoms, 686 k-points, bands at 354 k-points): 71 s on 16 vCPUs (AMD EPYC).", "Together these used 58 vCPU-minutes."]}}